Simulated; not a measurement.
{"formula": "Sc4AlN2S", "space_group": "P-6m2", "property": "Bader charges", "method": {"name": "r²SCAN, with Bader's analysis of the density", "program": "our DFT code", "known_error": "In our tests on over 100 crystals, our DFT code's and VASP's mean charges of an element differed by 0.01 e in the median, and by about 0.3 e at most, in perchlorates, where our DFT code's match a calculation with all the electrons."}, "notes": ["Sites are numbered by element in the order of the structure's list, and are given only where an element's atoms differ by 0.05 e or more.", "A Bader charge is not an oxidation state: in a salt it's usually smaller, and in an alloy it also counts how the atoms share the space.", "Our own script averages the atoms' charges, and gives any maximum of the density on a bond between two like atoms of a non-metal or metalloid to those atoms.", "Electrons between the atoms, as in an electride, count as an atom's unless the density has a maximum there."], "structure": {"cell": {"a": 3.291, "c": 13.062}, "sites": [["Sc", "2g", 0, 0, 0.3645], ["Sc", "2h", "1/3", "2/3", 0.18], ["Al", "1a", 0, 0, 0], ["N", "2i", "2/3", "1/3", 0.2744], ["S", "1d", "1/3", "2/3", 0.5]], "relaxed_in": "r²SCAN", "starting_structure": "a calculated one from the Open Quantum Materials Database"}, "values": {"mean_charges_e": {"Sc": 1.66, "Al": -1.23, "N": -1.99, "S": -1.41}, "charges_of_unlike_sites_e": {"Sc1": 1.73, "Sc2": 1.58}, "mean_basin_volumes_Å3": {"Sc": 10.3, "Al": 29.6, "N": 15.0, "S": 21.7}}, "ground_state": {"method": "r²SCAN", "program": "our DFT code", "energy_above_hull_meV_per_atom": 86, "magnetic_order": "none"}, "run_times": {"this_property": ["Our DFT code, r²SCAN single point with Bader charges (8 atoms, 900 k-points): 26 s on 4 vCPUs (Intel Xeon)."]}}